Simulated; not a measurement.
{"film": "amorphous InGaZnO₄ of low density (5.53 g/cm³)", "defect": "one added H", "method": "Plane-wave PAW DFT in VASP 6.6.1, with the potentials In_d, Ga_d_GW, Zn, O and H, at 450 eV, in a periodic amorphous cell of about 72 metal atoms, made self-consistent at the one k-point (¼, ¼, ¼). Each run begins with a rough one in PBEsol, which in a charged cell gives a BRMIX warning, as it starts from neutral atoms. Every run is a single point at a structure that r²SCAN relaxed in our DFT code, in a cell that a learned potential had quenched. A defect's structure is a minimum from a search about one site. It needn't be the lowest there, nor its charge the stable one. The cell has one defect for about 100 O, and a uniform background cancels any charge. Its O are matched to the perfect film's by the least movement, which also names any vacant site, and a distance from the defect is from the nearest of that site and its H. r²SCAN and LAK are meta-GGAs, and HSE06 is a screened hybrid. A quadrupole coupling, as NMR sees it, is C_Q = eQV_zz/h, where V_zz is the largest principal value in size of the electric field gradient at the nucleus, with the atoms at rest and no spin. η is that tensor's asymmetry, from 0 to 1, and near 1 the sign of C_Q means little. Q is 2.85783 for ²H, −25.58 for ¹⁷O, 772 for ¹¹⁵In, 107 for ⁷¹Ga and 122 for ⁶⁷Zn, in mb (Pyykkö, Mol. Phys. 116, 1328, 2018), the last good to 8%. The cores are frozen, so their polarisation is left out. The atoms described are any H, any hydroxyl's O, the nearest metal to any H on metal and, where electrons are trapped, the nearby metal or pair of metals whose spheres gain most s electrons in r²SCAN. Beside an H, those must also match the metals that hold the electrons in our DFT code. If that leaves no O or no metal, the most changed one is added, which is that within 4 Å whose 1s level the defect moves most, up or down. In, Ga and Zn count as bonded to O within 2.65, 2.35 and 2.5 Å, and to H within 2.45, 2.2 and 2.25, and H to O within 1.3.", "film's_making": "The film is modelled by 8 cubic, periodic and stoichiometric cells of 168 atoms, with no surface and no hydrogen of their own. A learned potential cooled each from a melt, at 10 K/ps from 1,900 to 700 K, in a swollen box that it then released, which left it less dense, with wider voids. r²SCAN relaxed the cells to zero pressure, though a cube keeps a shear stress of about 1 GPa, and aged them: it put a vacancy (neutral, and +2) or a proton at each O, or a hydride beside each metal atom, relaxed, undid that and relaxed again, and kept any form that was over 0.04 eV lower with no O–O or metal–metal bond. A wider search can still find lower ones. A sputtered or ALD film isn't made so, and its structure may differ.", "known_errors": "Against PySCF's r²SCAN with all electrons in 11 small molecules, the gradients at In, Ga and Zn were on average 10 to 12% too small with the usual potentials, and 2 to 4% with semicore ones, which free the next s and p shells. With either they were about 4% too small at O, and 3% too large at H. In four cells of amorphous InGaZnO₄, semicore potentials raised In's by 10%, Ga's by 9% and Zn's by 4%. No value here is corrected for that. In five defects' cells with the usual potentials, a cutoff of 600 eV or four k-points moved an element's in r²SCAN by under 1% on average. No larger cell was tried, and no second code has repeated a film.", "lab_check": "Against seven measured couplings of Zn, Ga and O in crystalline oxides and hydroxides, r²SCAN's median miss was 20%, which misses our bar of 15%, LAK's 20% and HSE06's 18%. r²SCAN's were 20 to 26% too small at three Ga, 43% at the one Zn, and up to 17% too large at three O. With semicore potentials, which we tried afterwards, its median miss was 18%. We found none at In or H, or in a film.", "series": "Quadrupole couplings: added H atoms in amorphous InGaZnO₄ of low density (5.53 g/cm³)", "cell": {"name": "cell 5, site 99", "atoms_with_no_defect": "In24 Ga24 Zn24 O96", "side_Å": 13.09, "film's_density_g/cm³": 5.53}, "charge": "−1", "hydrogen_is": "H on metal", "atoms_within_4_Å_of_the_defect_or_described_below,_by_their_numbers_in_this_cell,_xyz_in_Å": "H 168: 0.00 0.00 0.00; Ga 29: -0.41 -0.62 1.43; Zn 55: 1.28 1.04 -0.46; O 109: -0.44 1.23 -1.95; O 99: 1.03 -2.10 1.31; O 146: -1.79 -1.79 0.99; O 93: 0.93 0.13 2.62; O 135: 2.81 0.14 0.34; O 113: -1.59 0.80 2.24; O 151: 0.81 2.68 0.65; O 108: -2.85 0.65 -0.33; O 83: -1.75 -1.62 -1.91; Ga 27: 2.31 -0.82 1.82; Ga 33: -2.84 -1.21 -0.43; Ga 35: -1.08 -0.24 -2.94; Ga 40: -2.44 1.89 -1.67; In 8: 0.66 2.18 2.70; O 145: 2.37 2.24 -1.76; Zn 69: 0.73 2.35 -2.88; In 20: 1.89 -3.29 -0.17; O 85: 0.94 -3.13 -2.03; In 13: -3.06 1.96 1.30", "about_this_form": ["This form came from a search for H on metal, which usually isn't the lowest at this charge: in r²SCAN a hydroxyl beside a metal–metal bond is often lower."], "nuclei": [{"nucleus": "²H of atom 168", "is": "an H on metal", "neighbours_(and_how_many_O_each_metal_has)": "Ga at 1.61 Å (4 O), Zn at 1.71 Å (4 O); nearest O at 2.35 and 2.68 Å", "C_Q_MHz": {"r²SCAN": 0.084, "LAK": 0.087, "HSE06": 0.087}, "η": {"r²SCAN": 0.27, "LAK": 0.27, "HSE06": 0.27}}, {"nucleus": "¹⁷O of atom 93", "is": "the most changed O within 4 Å", "neighbours_(and_how_many_O_each_metal_has)": "Ga at 1.86 Å (4 O), Ga at 1.94 Å (4 O), In at 2.06 Å (5 O)", "from_the_defect_Å": 2.79, "in_the_perfect_film": "Ga at 1.87 Å (4 O), Ga at 1.88 Å (4 O), In at 2.07 Å (5 O)", "moved_from_there_Å": 0.51, "in_the_perfect_film_in_r²SCAN": {"C_Q_MHz": 5.28, "η": 0.23}, "C_Q_MHz": {"r²SCAN": 3.97, "LAK": 3.67, "HSE06": 4.12}, "η": {"r²SCAN": 0.24, "LAK": 0.22, "HSE06": 0.28}}, {"nucleus": "⁷¹Ga of atom 29", "is": "the nearest metal to an H on metal", "neighbours": "O at 1.86, 1.94, 2.02 and 2.07 Å; H at 1.61 Å; nearest metal Ga at 2.76 Å", "from_the_defect_Å": 1.61, "in_the_perfect_film": "O at 1.83, 1.84, 1.86 and 1.88 Å; nearest metal In at 2.97 Å", "moved_from_there_Å": 1.33, "in_the_perfect_film_in_r²SCAN": {"C_Q_MHz": 13.6, "η": 0.76}, "C_Q_MHz": {"r²SCAN": -17.4, "LAK": -17.4, "HSE06": -18.1}, "η": {"r²SCAN": 0.69, "LAK": 0.69, "HSE06": 0.69}}], "other_atoms_within_4_Å": {"columns": "the atom (and its neighbours), its distance from the defect in Å, C_Q in MHz in the perfect film in r²SCAN, the same here in r²SCAN, LAK and HSE06, and η here in r²SCAN", "rows": ["Zn 55 (4 O and 1 H, was 4 O) 1.71 -28.4 17.3 17.9 17.8 0.24", "O 109 (Ga2Zn2, was GaZn2) 2.35 3.48 2.84 2.79 2.90 0.75", "O 99 (InGa2, was In2Ga) 2.68 5.93 4.26 3.92 4.48 0.29", "O 146 (InGa2) 2.72 5.74 5.72 5.30 5.97 0.26", "O 135 (GaZn2) 2.84 4.91 4.69 4.28 4.90 0.34", "O 113 (In2Ga) 2.87 5.70 4.31 4.05 4.49 0.72", "O 151 (In2Zn2) 2.88 1.94 2.09 1.89 2.26 0.77", "O 108 (InGa2) 2.95 5.28 5.90 5.48 6.11 0.10", "O 83 (InGa2) 3.05 5.85 5.60 5.14 5.84 0.68", "Ga 27 (4 O) 3.06 12.7 15.9 16.1 16.9 0.66", "Ga 33 (4 O) 3.12 -18.0 -19.4 -19.2 -20.2 0.37", "Ga 35 (4 O) 3.14 -15.5 -15.6 -15.7 -16.4 0.94", "Ga 40 (6 O, was 5 O) 3.51 -21.9 -18.1 -18.3 -18.6 0.92", "In 8 (5 O) 3.53 166 164 161 171 0.53", "O 145 (InGaZn2) 3.70 2.57 2.32 2.24 2.38 0.48", "Zn 69 (3 O) 3.79 48.2 50.3 51.0 50.8 0.54", "In 20 (6 O, was 5 O) 3.80 -250 277 275 290 0.67", "O 85 (In3) 3.85 2.18 2.57 2.31 2.70 0.20", "In 13 (4 O, was 5 O) 3.86 -187 267 262 282 0.85"]}, "run_times": ["r²SCAN ground state, with core levels and field gradients, in VASP, 2 runs (168 to 169 atoms): 604 to 653 s each on 16 vCPUs (Intel Xeon).", "LAK ground state, with core levels and field gradients, in VASP (169 atoms): 723 s on 16 vCPUs (AMD EPYC).", "HSE06 ground state, with core levels and field gradients, in VASP (169 atoms): 2,816 s on 16 vCPUs (Intel Xeon)."]}